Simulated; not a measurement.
{"formula": "Cu3Au", "space_group": "Pm-3m", "property": "sound speeds, the Debye temperature, and rough estimates of the thermal conductivity", "method": {"name": "Christoffel's equation for sound, starting from the crystal as relaxed in OFR2", "program": "VASP 6.6.1", "run_in": "OFR2", "by_quantity": ["Debye temperature, longitudinal speed of sound, transverse speed of sound: OFR2, from the elastic constants"], "in_general": "The elastic constants, from strained cells in the ground state's own method, give the speeds and the Debye temperature. Cahill's model gives the conductivity of a glass, and Slack's formula a rough one for the crystal, with no scattering calculated and the anharmonicity guessed from Poisson's ratio. In our test on 51 measured crystals, with r²SCAN's elastic constants, Slack's was typically off by a factor of 2.6, either way. The ground state's own program gives the stresses. Our own scripts fit the elastic constants to them, and apply the published formulas."}, "structure": {"cell": {"a": 3.715}, "sites": [["Cu", "3c", 0, 0.5, 0.5], ["Au", "1a", 0, 0, 0]], "relaxed_in": "OFR2", "starting_structure": "a measured one from the Crystallography Open Database"}, "values": {"longitudinal_sound_speed_of_a_polycrystal_in_km/s": 4.32, "shear_sound_speed_of_a_polycrystal_in_km/s": 2.05, "Debye_mean_of_the_sound_speeds_in_km/s": 2.28, "highest_sound_speed_in_any_direction_in_km/s": 4.6, "lowest_sound_speed_in_any_direction_in_km/s": 1.56, "acoustic_impedance_of_a_polycrystal_in_MRayl": 54.2, "Debye_temperature_from_the_elastic_constants_in_K": 290, "least_lattice_thermal_conductivity_at_300_K_by_Cahill's_model_in_W/(m_K)": 0.79, "lattice_thermal_conductivity_at_300_K_by_Slack's_formula_in_W/(m_K)": null}, "notes_on_the_results": {"notes": ["Sound, from the elastic constants by VASP's OFR2: in a polycrystal 4.32 km/s lengthwise and 2.05 in shear, from a bulk modulus of 164 GPa, a shear modulus of 52.8 GPa and a density of 12.56 g/cm³. Its acoustic impedance is 54.2 MRayl.", "The three waves' speeds in km/s are 4.04, 2.46 and 2.46 along a. Over all directions they range from 1.56 to 4.60.", "Debye temperature: 290 K, from a mean speed of 2.28 km/s, which is over the single crystal's directions and weights the slowest waves most.", "Cahill's model gives 0.79 W/(m K) at 300 K for the conductivity that its lattice would have as a glass, which is roughly the least that it could have.", "In OFR2 it is a metal, whose electrons carry and scatter heat, so Slack's estimate is left out."]}, "run_times": {"this_calculation": ["The learned potential PET-OMat, finite-difference Hessian to precondition DFT's relaxation, 2 runs (4 atoms): 1 s each on 4 vCPUs (Intel Xeon).", "VASP, OFR2 relaxation in a fixed cell for the elastic constants, 2 runs (4 atoms, 20×20×20 k-mesh, 1 step): 3.9 to 4.6 min each on 32 vCPUs.", "Together these used 4.5 vCPU-hours."]}}